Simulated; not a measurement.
{"material": "ZrO2 with Y on 6.25% of the cation sites and H on 3.12% of the anion sites, stress-free", "series": ["ZrO2 with 2 Y on cation sites and 2 X on anion sites, in a cell of 32 formula units, stress-free: the element X changes", "Fluorite oxides with 2 Y on cation sites and 2 H on anion sites, in a cell of 32 formula units, stress-free: the host changes", "ZrO2 with 2 X on cation sites and 2 H on anion sites, in a cell of 32 formula units, stress-free: the element X changes", "ZrO2 with n Y on cation sites and n H on anion sites, in a cell of 32 formula units, stress-free: the number n changes"], "method": "Plane-wave PAW DFT in our DFT code, with static nuclei, in a neutral periodic cell of 32 formula units, Zr30Y2O62H2. Structures were searched with the learned potential PET-MAD, which also proposed the steps, and relaxed on r²SCAN+rVV10's forces at the k-point (¼, ¼, ¼). Values in r²SCAN, PBEsol and LDA are each relaxed again in that functional, on its own lattice, and HSE06's are single points on the r²SCAN+rVV10 structures. Energies, gaps and charges are taken on four k-points that include Γ, after a search for lower electronic states, which also tries spin in the main method, and in the others if the gap is narrow. A gap is between the last filled and the first empty level there, a defect's included. The smooth cutoff is centred at 570 eV, or 510 eV in HSE06. The cell's edges are free and its angles held, but for the monoclinic phase's own. The polar phase's long axis is a, its polar and spacer layers alternate along b, and its polar axis is c. Space groups are those of the pure oxides. Each phase was tested for a plateau by relaxing its atoms further, towards 0.001 eV/Å, and then its cell if they moved, and any fall of over 0.5 meV per formula unit was kept. The cations are in one fixed quasi-random arrangement. Coordinations are Hoppe's effective ones, with their weighted bond lengths. PET-MAD tried each compensating vacancy or guest anion on each site in turn, separately in each stress-free phase. The search for the tetragonal phase leans against forms in which Hf and Zr lose their eighth bond, and of two searches for a sevenfold phase, one that keeps it whole is preferred to one that half collapses. Two cells' levels are lined up by the mean electrostatic potential at their O atoms. There is no vibrational, surface or interface energy.", "known_errors": ["The checks against measurements give mean differences, for r²SCAN+rVV10 unless another method is named. Our marks were set beforehand. A value's is in brackets, and changes between compositions or stresses have to be within 50% of their size, with 80% going the right way.", "The polar phase's lattice constants, against measured ones of HfO2 with Ce, Y or Zr and of ZrO2: 0.6% off on 16 values (mark 1%). This met our marks.", "The HSE06 gap, against a film of Hf0.5Zr0.5O2: 6% too high on 1 value (mark 10%). This met our marks.", "The tetragonal phase's energy over the monoclinic's at 0 K, against the heats of that change in hot HfO2 and ZrO2: 28% too high on 2 values (mark 30%); the change is 98% off. This missed our marks.", "Whether the dopants with which one lab found a high remanent polarisation (Y, La, Sr, Ba, Nd, Sm and Er) favour polar over monoclinic HfO2, at 6.25%, more than those with a low one (Al, Ga, In, Mg, Co and Ni): 42 of 42 pairs go the right way. This met our marks. The order within either group wasn't tested.", "Which way HfO2's phases move with more Y, Sr, Ba, Mg or Ce, against experiment: 5 of 6 go the right way. This met our marks. The wrong one is Mg's.", "Other dopants weren't checked, nor the effects of vacancies or strain.", "VASP's r²SCAN+rVV10 differs by 6% on 23 energies (of 36 meV per formula unit on average).", "In undoped crystals, on 33 energies (of 47 meV per formula unit on average), the differences from the RPA are 6% for r²SCAN+rVV10, 33% for r²SCAN, 13% for PBEsol, 35% for LDA and 50% for HSE06.", "A doped cell's stress-free phases are searched twice, the second time harder. So a lower form may remain.", "Another quasi-random arrangement of the dopants changed 84 energies between phases by 24% on average, and 28 meV per formula unit at most."], "energy_over_the_polar_phase_meV_per_formula_unit": {"monoclinic (P2₁/c)": {"r²SCAN+rVV10": -27.3, "r²SCAN": -43.7, "PBEsol": -45.6, "LDA": -32.5, "HSE06": -57.3, "methods_agree_on_the_sign": "yes"}, "antipolar orthorhombic (Pbca)": {"r²SCAN+rVV10": -10.2, "r²SCAN": -6.4, "PBEsol": -7.7, "LDA": -9.8, "HSE06": -3.9, "methods_agree_on_the_sign": "yes"}, "tetragonal (P4₂/nmc)": {"r²SCAN+rVV10": 18.3, "r²SCAN": 23.0, "PBEsol": 16.8, "LDA": -0.6, "HSE06": 23.9, "methods_agree_on_the_sign": "too close to tell"}}, "lowest_of_these": {"r²SCAN+rVV10": "monoclinic", "r²SCAN": "monoclinic", "PBEsol": "monoclinic", "LDA": "monoclinic", "HSE06": "monoclinic"}, "r²SCAN+rVV10_over_the_polar_phase_in_two_other_quasi_random_arrangements_searched_once_meV_per_formula_unit": [{"monoclinic": -30.1, "antipolar": -10.3, "tetragonal": 14.9}, {"monoclinic": -29.6, "antipolar": -9.2, "tetragonal": 16.2}], "changes": {"from": "ZrO2, stress-free", "the monoclinic (P2₁/c) phase's energy over the polar phase's, in meV per formula unit": {"r²SCAN+rVV10": 6.9, "r²SCAN": 6.7, "PBEsol": 7.1, "LDA": 7.0, "HSE06": 5.4, "methods_agree_on_the_sign": "yes"}, "the antipolar orthorhombic (Pbca) phase's energy over the polar phase's, in meV per formula unit": {"r²SCAN+rVV10": 3.6, "r²SCAN": 3.6, "PBEsol": 3.5, "LDA": 3.4, "HSE06": 3.5, "methods_agree_on_the_sign": "yes"}, "the tetragonal (P4₂/nmc) phase's energy over the polar phase's, in meV per formula unit": {"r²SCAN+rVV10": -8.5, "r²SCAN": -7.4, "PBEsol": -9.2, "LDA": -10.7, "HSE06": -7.8, "methods_agree_on_the_sign": "yes"}, "the polar phase's gap, in eV": {"r²SCAN+rVV10": -0.05, "r²SCAN": -0.04, "PBEsol": -0.04, "LDA": -0.06, "HSE06": -0.07, "methods_agree_on_the_sign": "yes"}, "the polar phase's last filled and first empty levels, in eV": {"HSE06": [-0.01, -0.08]}}, "phases": {"polar orthorhombic (Pca2₁)": {"search": "PET-MAD relaxed 171 starts, of which 171 kept this phase, and r²SCAN+rVV10 refined 16.", "r²SCAN+rVV10": {"a_b_c_A": [5.277, 5.074, 5.104], "volume_per_cation_site_A3": 34.16, "by_element": {"Y": {"coordination": 6.9, "bond_A": 2.257, "bader_charge_e": 2.23}, "Zr": {"coordination": 6.7, "bond_A": 2.144, "bader_charge_e": 2.68}, "O": {"coordination": 3.4, "bond_A": 2.148, "bader_charge_e": -1.35}, "H": {"coordination": 3.0, "bond_A": 2.16, "bader_charge_e": -0.66}}, "mean_anion_shifts_from_fluorite_A": {"tetragonal_along_a": 0.353, "polar_along_c": 0.278, "antipolar_along_c": 0.273}, "rms_shift_from_the_pure_phase_A": 0.07}, "r²SCAN": {"a_b_c_A": [5.294, 5.084, 5.118]}, "PBEsol": {"a_b_c_A": [5.262, 5.063, 5.091]}, "LDA": {"a_b_c_A": [5.218, 5.029, 5.051]}, "gap_eV": {"r²SCAN+rVV10": 4.35, "r²SCAN": 4.36, "PBEsol": 3.83, "LDA": 3.84, "HSE06": 5.45}, "lowest_sites_found": [{"what": "H", "bonded_sites": ["Y", "Zr", "Zr"], "nearest_dopant_A": 2.0}, {"what": "H", "bonded_sites": ["Y", "Zr", "Zr"], "nearest_dopant_A": 2.0}]}, "monoclinic (P2₁/c)": {"search": "PET-MAD relaxed 171 starts, of which 171 kept this phase, and r²SCAN+rVV10 refined 17.", "r²SCAN+rVV10": {"a_b_c_A": [5.326, 5.156, 5.222], "angles_deg": [90.0, 90.0, 99.2], "volume_per_cation_site_A3": 35.39, "by_element": {"Y": {"coordination": 6.9, "bond_A": 2.244, "bader_charge_e": 2.22}, "Zr": {"coordination": 6.7, "bond_A": 2.14, "bader_charge_e": 2.68}, "O": {"coordination": 3.4, "bond_A": 2.146, "bader_charge_e": -1.35}, "H": {"coordination": 2.9, "bond_A": 2.139, "bader_charge_e": -0.64}}}, "r²SCAN": {"a_b_c_A": [5.352, 5.175, 5.221], "angles_deg": [90.0, 90.0, 99.3]}, "PBEsol": {"a_b_c_A": [5.317, 5.15, 5.208], "angles_deg": [90.0, 90.0, 99.5]}, "LDA": {"a_b_c_A": [5.265, 5.109, 5.177], "angles_deg": [90.0, 90.0, 99.5]}, "gap_eV": {"r²SCAN+rVV10": 4.27, "r²SCAN": 4.31, "PBEsol": 3.74, "LDA": 3.73, "HSE06": 5.35}, "last_filled_and_first_empty_levels'_shifts_from_the_polar_phase_eV": {"HSE06": [-0.03, -0.13]}, "lowest_sites_found": [{"what": "H", "bonded_sites": ["Y", "Zr", "Zr"], "nearest_dopant_A": 2.0}, {"what": "H", "bonded_sites": ["Y", "Zr", "Zr"], "nearest_dopant_A": 2.0}]}, "antipolar orthorhombic (Pbca)": {"search": "PET-MAD relaxed 171 starts, of which 171 kept this phase, and r²SCAN+rVV10 refined 15.", "r²SCAN+rVV10": {"a_b_c_A": [5.268, 5.045, 5.104], "volume_per_cation_site_A3": 33.91, "by_element": {"Y": {"coordination": 6.9, "bond_A": 2.256, "bader_charge_e": 2.22}, "Zr": {"coordination": 6.8, "bond_A": 2.148, "bader_charge_e": 2.68}, "O": {"coordination": 3.4, "bond_A": 2.15, "bader_charge_e": -1.35}, "H": {"coordination": 3.0, "bond_A": 2.171, "bader_charge_e": -0.66}}}, "r²SCAN": {"a_b_c_A": [5.278, 5.058, 5.118]}, "PBEsol": {"a_b_c_A": [5.255, 5.034, 5.091]}, "LDA": {"a_b_c_A": [5.218, 4.999, 5.05]}, "gap_eV": {"r²SCAN+rVV10": 4.29, "r²SCAN": 4.28, "PBEsol": 3.74, "LDA": 3.74, "HSE06": 5.35}, "last_filled_and_first_empty_levels'_shifts_from_the_polar_phase_eV": {"HSE06": [-0.08, -0.18]}, "lowest_sites_found": [{"what": "H", "bonded_sites": ["Y", "Zr", "Zr"], "nearest_dopant_A": 2.0}, {"what": "H", "bonded_sites": ["Y", "Zr", "Zr"], "nearest_dopant_A": 2.0}]}, "tetragonal (P4₂/nmc)": {"search": "PET-MAD relaxed 171 starts, of which 171 kept this phase, and r²SCAN+rVV10 refined 18.", "r²SCAN+rVV10": {"a_b_c_A": [5.198, 5.093, 5.097], "volume_per_cation_site_A3": 33.74, "by_element": {"Y": {"coordination": 7.7, "bond_A": 2.3, "bader_charge_e": 2.25}, "Zr": {"coordination": 6.7, "bond_A": 2.154, "bader_charge_e": 2.69}, "O": {"coordination": 3.4, "bond_A": 2.162, "bader_charge_e": -1.35}, "H": {"coordination": 2.8, "bond_A": 2.147, "bader_charge_e": -0.63}}, "rms_shift_from_the_pure_phase_A": 0.09, "share_of_Hf_and_Zr_with_eight_bonds_of_those_that_vacancies_allow": 0.97}, "r²SCAN": {"a_b_c_A": [5.224, 5.104, 5.108]}, "PBEsol": {"a_b_c_A": [5.174, 5.08, 5.085]}, "LDA": {"a_b_c_A": [5.107, 5.041, 5.048]}, "gap_eV": {"r²SCAN+rVV10": 4.38, "r²SCAN": 4.4, "PBEsol": 3.75, "LDA": 3.67, "HSE06": 5.38}, "last_filled_and_first_empty_levels'_shifts_from_the_polar_phase_eV": {"HSE06": [0.16, 0.09]}, "lowest_sites_found": [{"what": "H", "bonded_sites": ["Y", "Zr", "Zr", "Zr"], "nearest_dopant_A": 2.1}, {"what": "H", "bonded_sites": ["Zr", "Zr", "Zr", "Zr"], "nearest_dopant_A": 4.3}]}, "non-polar orthorhombic (Pbcn)": {"search": "PET-MAD relaxed 403 starts, of which 59 kept this phase, and r²SCAN+rVV10 refined 18.", "not_found": "In r²SCAN+rVV10 it relaxed to a structure nearer to the tetragonal phase. It ended 0.09 Å rms from the pure tetragonal phase, with 0 atoms over 0.7 Å from its sites, and 4% of the way to the polar phase. That end lies at +18.7 meV per formula unit from the polar phase."}}, "r²SCAN+rVV10_structure_of_the_polar_phase": {"cell_A": [[10.555, 0.0, 0.0], [0.0, 10.147, 0.0], [0.0, 0.0, 10.207]], "fractional_positions": {"Y": "0.0127 0.0070 0.0050; 0.2383 0.5086 0.2531", "Zr": "0.0147 0.0094 0.4992; 0.9841 0.2440 0.2508; 0.9840 0.2418 0.7508; 0.0159 0.5090 0.0015; 0.0160 0.5080 0.5001; 0.9866 0.7405 0.2510; 0.9863 0.7363 0.7433; 0.2352 0.0094 0.2529; 0.2326 0.0073 0.7491; 0.2631 0.2361 0.9928; 0.2643 0.2409 0.5020; 0.2341 0.5078 0.7508; 0.2655 0.7417 0.0001; 0.2665 0.7439 0.5010; 0.5163 0.0082 0.0001; 0.5161 0.0094 0.5004; 0.4901 0.2389 0.2512; 0.4852 0.2414 0.7503; 0.5128 0.5082 0.9983; 0.5138 0.5114 0.4982; 0.4849 0.7442 0.2501; 0.4842 0.7424 0.7497; 0.7382 0.0099 0.2480; 0.7353 0.0095 0.7486; 0.7652 0.2435 0.9997; 0.7657 0.2431 0.5005; 0.7341 0.5092 0.2512; 0.7332 0.5085 0.7493; 0.7600 0.7373 0.0008; 0.7648 0.7432 0.5003", "O": "0.1400 0.1472 0.1288; 0.1152 0.1462 0.3766; 0.1327 0.1431 0.6250; 0.1209 0.1500 0.8719; 0.0648 0.4064 0.1754; 0.1783 0.4066 0.4414; 0.0644 0.4119 0.6849; 0.1868 0.4126 0.9356; 0.1288 0.6527 0.1221; 0.1151 0.6470 0.3793; 0.1342 0.6445 0.6259; 0.1126 0.6428 0.8739; 0.0706 0.9105 0.1965; 0.1862 0.9145 0.4373; 0.0637 0.9097 0.6825; 0.1838 0.9032 0.9234; 0.3869 0.1132 0.1240; 0.3672 0.1108 0.3748; 0.3852 0.1077 0.6249; 0.3667 0.1026 0.8741; 0.4250 0.3492 0.4175; 0.3164 0.3395 0.6821; 0.4319 0.3393 0.9308; 0.3890 0.6111 0.1231; 0.3720 0.6161 0.3805; 0.3834 0.6059 0.6272; 0.3643 0.6071 0.8751; 0.3201 0.8453 0.1770; 0.4328 0.8475 0.4268; 0.3184 0.8413 0.6792; 0.4371 0.8408 0.9290; 0.6354 0.1441 0.1257; 0.6165 0.1447 0.3755; 0.6345 0.1451 0.6257; 0.6144 0.1424 0.8761; 0.5594 0.4101 0.1786; 0.6789 0.4088 0.4281; 0.5653 0.4092 0.6780; 0.6819 0.4105 0.9282; 0.6352 0.6433 0.1258; 0.6168 0.6464 0.3757; 0.6338 0.6439 0.6256; 0.6136 0.6432 0.8753; 0.5716 0.9095 0.1777; 0.6845 0.9102 0.4275; 0.5680 0.9092 0.6778; 0.6900 0.9090 0.9287; 0.8799 0.1160 0.1307; 0.8654 0.1068 0.3777; 0.8839 0.1071 0.6253; 0.8619 0.1103 0.8731; 0.8135 0.3454 0.1789; 0.9296 0.3433 0.4283; 0.8159 0.3422 0.6782; 0.9318 0.3433 0.9284; 0.8824 0.6078 0.1244; 0.8645 0.6078 0.3745; 0.8830 0.6052 0.6239; 0.8639 0.6133 0.8739; 0.8262 0.8489 0.1653; 0.9321 0.8408 0.4317; 0.8178 0.8399 0.6824", "H": "0.3209 0.3305 0.1691; 0.9306 0.8295 0.9188"}}, "run_times": ["one phase's search with PET-MAD, and its r²SCAN+rVV10 relaxations in our DFT code, 20 runs (96 atoms): 510 to 5,420 s each on 8 vCPUs (AMD EPYC, AMD EPYC 9755, Intel Xeon).", "tighter r²SCAN+rVV10 relaxations of the phases in our DFT code, 12 runs (96 atoms): 53 to 93 s each on 8 vCPUs (AMD EPYC 9755).", "r²SCAN+rVV10 single points in our DFT code, with a search for lower electronic states and Bader charges (96 atoms): 1,526 s on 8 vCPUs (AMD EPYC 9755).", "the phases, bands and saddle relaxed again in r²SCAN, in our DFT code, with steps from PET-MAD (96 atoms): 2,581 s on 8 vCPUs (AMD EPYC 9755).", "tighter r²SCAN relaxations of the phases in our DFT code (96 atoms): 219 s on 8 vCPUs (AMD EPYC 9755).", "r²SCAN single points in our DFT code, with a search for lower electronic states (96 atoms): 623 s on 8 vCPUs (AMD EPYC 9755).", "the phases, bands and saddle relaxed again in PBEsol, in our DFT code, with steps from PET-MAD (96 atoms): 1,322 s on 8 vCPUs (AMD EPYC 9755).", "tighter PBEsol relaxations of the phases in our DFT code (96 atoms): 123 s on 8 vCPUs (AMD EPYC 9755).", "PBEsol single points in our DFT code, with a search for lower electronic states (96 atoms): 172 s on 8 vCPUs (AMD EPYC 9755).", "the phases, bands and saddle relaxed again in LDA, in our DFT code, with steps from PET-MAD (96 atoms): 2,208 s on 8 vCPUs (AMD EPYC 9755).", "tighter LDA relaxations of the phases in our DFT code (96 atoms): 117 s on 8 vCPUs (AMD EPYC 9755).", "LDA single points in our DFT code, with a search for lower electronic states (96 atoms): 127 s on 8 vCPUs (AMD EPYC 9755).", "HSE06 single points in our DFT code, with a search for lower electronic states (96 atoms): 53 s on one H100.", "r²SCAN+rVV10 single points in our DFT code, with a search for lower electronic states, 3 runs (96 atoms): 165 to 207 s each on 8 vCPUs (AMD EPYC 9755)."]}